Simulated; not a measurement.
{"formula": "Bi6CrO12", "space_group": "R-3", "property": "orbital make-up of the electronic states", "method": {"name": "r²SCAN, with Löwdin's projections of the states", "program": "our DFT code", "known_error": "In our tests on 61 crystals, our DFT code and VASP agreed within 0.05 eV on a centre and 1 point on a share nine times in ten, but another choice of orbitals often changes a share by 10 to 60% of itself, and typically moves a centre by 0.1 eV, or by 0.3 for an early metal's d and 0.7 for a metal's p."}, "notes": ["Our DFT code projects the states on free atoms' orbitals, made orthogonal by Löwdin's method, and our own script averages over energy, so counts and shares are approximate.", "A shell's centre is the mean energy of the middle 80% of its filled states, over all its element's atoms, and its marks are the means around their 10% and 90% points. Its count includes its share of the bonds, so a formally empty shell has one too.", "What a shell has below the lowest energy that is counted, as in the 2s bands of N, O and F, is left out, so its count can be short.", "Energies are from the valence-band top, and states are counted down to −12 eV, or −17 for Bi 6s. A shell may have gaps between its marks, so its centre is a mean and needn't be a level. Weight in a distant band can pull a mark far out, and the centre too.", "The shares of the highest filled and the lowest empty state are means over any states that are degenerate with them. Those within 0.3 eV can differ, since a flatter band nearby can outweigh that state.", "The rest of the states lies in shells that aren't named, such as most elements' outer s, or in no orbital, as between the atoms. Most metals' empty p shells aren't projected on, so their neighbours' counts and shares take in part of that weight.", "These states are calculated without spin–orbit coupling, which would split Bi 6p."], "structure": {"cell": {"a": 10.224, "c": 9.238}, "sites": [["Bi", "18f", 0.05, 0.244, 0.6621], ["Cr", "3a", 0, 0, 0], ["O", "18f", 0.0412, 0.2043, 0.3882], ["O", "18f", 0.0413, 0.1669, 0.8878]], "relaxed_in": "r²SCAN", "starting_structure": "a calculated one from the Alexandria database"}, "values": {"filled_shells": {"Bi 6s": {"electrons_per_atom": 1.7, "centre_eV": -8.39, "lower_mark_eV": -10.4, "upper_mark_eV": -1.0}, "Bi 6p": {"electrons_per_atom": 1.3, "centre_eV": -3.97, "lower_mark_eV": -5.5, "upper_mark_eV": -1.5}, "Cr 3d": {"electrons_per_atom": 3.9, "centre_eV": -3.96, "lower_mark_eV": -5.5, "upper_mark_eV": -1.3}, "O 2p": {"electrons_per_atom": 4.9, "centre_eV": -2.86, "lower_mark_eV": -5.8, "upper_mark_eV": -0.9}}, "shares_within_0.3_eV_of_the_valence_band_top_percent": {"O 2p": 76, "Bi 6s": 16, "Bi 6p": 4, "Cr 3d": 1, "the rest": 2}, "shares_within_0.3_eV_of_the_conduction_band_bottom_percent": {"Cr 3d": 56, "O 2p": 32, "Bi 6p": 6, "Bi 6s": 2, "the rest": 4}, "shares_of_the_highest_filled_state_percent": {"O 2p": 76, "Bi 6s": 18, "Bi 6p": 4, "the rest": 2}, "shares_of_the_lowest_empty_state_percent": {"Cr 3d": 61, "O 2p": 25, "Bi 6p": 9, "Bi 6s": 1, "the rest": 4}}, "ground_state": {"method": "r²SCAN", "program": "our DFT code", "energy_above_hull_meV_per_atom": 141, "magnetic_order": "none"}, "notes_on_the_results": {"notes": ["The remaining notes are on the crystal's structure and ground state.", "At its size, the gap in r²SCAN is typically 20 to 40% too narrow, by our tests, and can be under half the real one."]}, "run_times": {"this_property": ["Our DFT code, r²SCAN single point with density of states (19 atoms, 5×5×5 k-mesh, 9×9×9 k-mesh for the density of states): 30 s on 16 vCPUs (AMD EPYC)."]}}